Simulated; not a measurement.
{"formula": "Cr2AlC", "space_group": "P6_3/mmc", "property": "sound speeds, the Debye temperature, and rough estimates of the thermal conductivity", "method": {"name": "Christoffel's equation for sound, starting from the crystal as relaxed in LAK", "program": "VASP 6.6.1", "run_in": "LAK", "by_quantity": ["Debye temperature, longitudinal speed of sound, transverse speed of sound: LAK, from the elastic constants"], "in_general": "The elastic constants, from strained cells in the ground state's own method, give the speeds and the Debye temperature. Cahill's model gives the conductivity of a glass, and Slack's formula a rough one for the crystal, with no scattering calculated and the anharmonicity guessed from Poisson's ratio. In our test on 51 measured crystals, with r²SCAN's elastic constants, Slack's was typically off by a factor of 2.6, either way. The ground state's own program gives the stresses. Our own scripts fit the elastic constants to them, and apply the published formulas."}, "values": {"longitudinal_sound_speed_of_a_polycrystal_in_km/s": 7.6, "shear_sound_speed_of_a_polycrystal_in_km/s": 4.83, "Debye_mean_of_the_sound_speeds_in_km/s": 5.31, "highest_sound_speed_in_any_direction_in_km/s": 7.71, "lowest_sound_speed_in_any_direction_in_km/s": 4.79, "acoustic_impedance_of_a_polycrystal_in_MRayl": 38.1, "Debye_temperature_from_the_elastic_constants_in_K": 694, "least_lattice_thermal_conductivity_at_300_K_by_Cahill's_model_in_W/(m_K)": 1.41, "lattice_thermal_conductivity_at_300_K_by_Slack's_formula_in_W/(m_K)": null}, "structure": {"cell": {"a": 2.866, "c": 13.328}, "sites": [["Cr", "4f", "1/3", "2/3", 0.5888], ["Al", "2c", "1/3", "2/3", 0.25], ["C", "2a", 0, 0, 0]], "relaxed_in": "LAK", "starting_structure": "a calculated one from the Materials Project"}, "notes_on_the_results": {"notes": ["Sound, from the elastic constants by VASP's LAK: in a polycrystal 7.60 km/s lengthwise and 4.83 in shear, from a bulk modulus of 134 GPa, a shear modulus of 117 GPa and a density of 5.01 g/cm³. Its acoustic impedance is 38.1 MRayl.", "The three waves' speeds in km/s are 7.54, 4.89 and 4.82 along a; 7.71, 4.82 and 4.82 along c. Over all directions they range from 4.79 to 7.71.", "Debye temperature: 694 K, from a mean speed of 5.31 km/s, which is over the single crystal's directions and weights the slowest waves most.", "Cahill's model gives 1.41 W/(m K) at 300 K for the conductivity that its lattice would have as a glass, which is roughly the least that it could have.", "In LAK it is a metal, whose electrons carry and scatter heat, so Slack's estimate is left out."]}, "run_times": {"this_calculation": ["The learned potential PET-OMat, finite-difference Hessian to precondition DFT's relaxation, 7 runs (16 atoms): 8 to 12 s each on 4 vCPUs (AMD EPYC), summing to 72 s.", "VASP, LAK relaxation in a fixed cell for the elastic constants, 7 runs (16 atoms, 1,200 k-points, spin-polarised): from 63 min (3 steps) to 6.8 h (7 steps) on 32 vCPUs, summing to 21 h.", "Together these used 661 vCPU-hours."]}}